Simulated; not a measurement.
{"formula": "KSmHP3O10", "space_group": "P-1", "property": "lattice thermal conductivity", "of": {"temperature_K": 600}, "method": {"name": "the phonons' Boltzmann equation with three-phonon, four-phonon and isotope scattering, and wave-like tunnelling between branches, on forces from r²SCAN", "program": "Our DFT code, phono3py 4.13 and FourPhonon 1.3, with our own scripts for the force constants", "known_error": "In our test of r²SCAN near 300 K on 7 crystals with such strongly damped phonons, it was typically a factor of 1.4 from the measured value, and mostly too low. None of those was a metal or a magnet, or held hydrogen."}, "notes": ["The crystal is taken as perfectly ordered, and any mixing of its elements on one kind of site, as in a solid solution, would usually lower the conductivity, and greatly if their masses differ widely.", "The conductivity is a mean over directions, for the perfect lattice as it is at 0 K, whether or not that survives to this temperature.", "The force constants were fitted to the forces in 142 randomly displaced supercells, with Born charges found by perturbation theory in our DFT code with r²SCAN.", "The strongest bonds set the cubic forces' share, which says little of a loosely held atom.", "The carriers' medians are weighted by the heat that each mode carries, and that of the free path needn't be the product of the other two. These medians follow whichever modes still carry the heat, so more scattering can raise them.", "Branches are counted from the lowest at each wavevector.", "The phonons' mesh has 175 wavevectors, and a listed mode's share of the heat is that of all its equivalent wavevectors together. The modes nearest Γ also stand for the longer waves that the mesh misses, so their shares, and those of the lowest frequencies, depend on the mesh. The four-phonon rates are sampled at random, so the lifetime and share of a mode that is scattered mostly that way can be far off.", "Tunnelling between branches is in the conductivity, and is left out of the shares of the heat and of the medians.", "The 4f levels of Sm, which scatter phonons and hold heat in a real crystal, are left out.", "Hydrogen's zero-point motion is large, and its effect on the force constants is left out. In our test, r²SCAN gave LiH 1.5 times its measured conductivity, and NaH 3 times a pressed pellet's.", "Wavevectors q are in the reciprocal axes of the conventional cell.", "Our tests of these vibrations against measurement had no crystal with a partly filled 4f shell in the core.", "The remaining notes are on the crystal's structure and ground state.", "Sm is calculated as trivalent, with its 4f electrons held in the core, so their moment and levels are left out. Its PAW file is pslibrary's, regenerated with an added f projector that was set by agreement with VASP.", "Sm's empty 4f level may really lie below the conduction band, and narrow the gap.", "The gap in r²SCAN is usually too narrow, unless a real 4f level lies inside it."], "caution": "Some of these results are doubtful; see the notes after them.", "values": {"conductivity_W_per_m_K": 0.93, "conductivity_by_axis_W_per_m_K": {"a": 1.0, "b": 0.91, "c": 1.0}, "principal_conductivities_W_per_m_K": [0.67, 0.92, 1.2], "isotopically_pure_conductivity_W_per_m_K": 0.93, "conductivity_in_100_nm_grains_W_per_m_K": 0.87, "conductivity_by_axis_within_one_100_nm_grain_W_per_m_K": {"a": 0.97, "b": 0.85, "c": 1.0}, "frequency_below_which_heat_is_carried_in_100_nm_grains_cm-1": {"50%": 44, "90%": 477}, "percent_of_heat_by_the_lowest_three_branches_in_100_nm_grains": 67, "lattice_thermal_diffusivity_mm2_per_s": 0.35, "isochoric_heat_capacity_MJ_per_m3_K": 2.61, "heat_carriers": {"median_free_path_nm": 7.0, "median_speed_km_per_s": 2.5, "median_lifetime_ps": 2.7, "percent_of_heat_capacity_that_carries_half_the_heat": 0.31}, "frequency_below_which_heat_is_carried_cm-1": {"50%": 41, "90%": 345}, "percent_of_heat_by_frequency_cm-1": {"0 to 100": 79, "100 to 200": 8, "200 to 300": 3, "300 to 400": 1, "400 to 500": 1, "500 to 600": 4, "over 600": 4}, "percent_of_heat_by_branch": {"1": 20, "2": 31, "3": 20, "4": 1, "5": 2, "6": 2, "7 to 96": 24}, "modes_that_carry_the_most_heat": [{"branch": 2, "at": "q = (0, 1/5, 0)", "equivalent_wavevectors": 2, "frequency_cm-1": 25, "speed_km_per_s": 2.9, "lifetime_ps": 11, "percent_of_heat": 4.8}, {"branch": 2, "at": "q = (1/7, 0, 0)", "equivalent_wavevectors": 2, "frequency_cm-1": 20, "speed_km_per_s": 2.8, "lifetime_ps": 15, "percent_of_heat": 4.7}, {"branch": 3, "at": "q = (1/7, 0, 0)", "equivalent_wavevectors": 2, "frequency_cm-1": 41, "speed_km_per_s": 5.5, "lifetime_ps": 3.9, "percent_of_heat": 4.5}, {"branch": 3, "at": "q = (0, 1/5, 0)", "equivalent_wavevectors": 2, "frequency_cm-1": 34, "speed_km_per_s": 3.6, "lifetime_ps": 6.3, "percent_of_heat": 4.2}, {"branch": 2, "at": "q = (1/7, 0, 1/5)", "equivalent_wavevectors": 2, "frequency_cm-1": 31, "speed_km_per_s": 3.0, "lifetime_ps": 8.4, "percent_of_heat": 3.3}, {"branch": 3, "at": "q = (0, 0, 1/5)", "equivalent_wavevectors": 2, "frequency_cm-1": 38, "speed_km_per_s": 4.0, "lifetime_ps": 4.1, "percent_of_heat": 3.1}, {"branch": 2, "at": "q = (0, 1/5, 1/5)", "equivalent_wavevectors": 2, "frequency_cm-1": 32, "speed_km_per_s": 3.3, "lifetime_ps": 5.3, "percent_of_heat": 2.7}, {"branch": 1, "at": "q = (0, 1/5, 1/5)", "equivalent_wavevectors": 2, "frequency_cm-1": 26, "speed_km_per_s": 2.4, "lifetime_ps": 8.8, "percent_of_heat": 2.4}], "heat_capacity_weighted_anharmonic_linewidth_percent_of_frequency": 7.5, "that_linewidth_without_four_phonon_scattering_percent": 4.0, "cubic_forces_at_classical_thermal_displacements_percent_of_harmonic": 19, "four_phonon_percent_of_heat_carrying_phonons_scattering": 27, "tunnelling_percent_of_conductivity": 53}, "structure": {"cell": {"a": 6.961, "b": 7.729, "c": 8.563, "alpha": 73.49, "beta": 73.52, "gamma": 82.51}, "sites": [["K", "2i", 0.2076, 0.2181, 0.038], ["Sm", "2i", 0.2253, 0.1292, 0.5117], ["H", "2i", 0.3137, 0.6974, 0.0792], ["P", "2i", 0.1467, 0.5385, 0.639], ["P", "2i", 0.3286, 0.7291, 0.8152], ["P", "2i", 0.3296, 0.8082, 0.3412], ["O", "2i", 0.0421, 0.3455, 0.3358], ["O", "2i", 0.1348, 0.9277, 0.3699], ["O", "2i", 0.1345, 0.3387, 0.6759], ["O", "2i", 0.1938, 0.891, 0.7622], ["O", "2i", 0.2571, 0.6415, 0.009], ["O", "2i", 0.278, 0.6024, 0.4489], ["O", "2i", 0.2831, 0.564, 0.7514], ["O", "2i", 0.4173, 0.8003, 0.1626], ["O", "2i", 0.4498, 0.2475, 0.2427], ["O", "2i", 0.4644, 0.869, 0.426]], "relaxed_in": "r²SCAN", "starting_structure": "a calculated one from the Materials Project"}, "ground_state": {"method": "r²SCAN", "program": "our DFT code", "energy_above_hull_meV_per_atom": 0, "magnetic_order_without_4f_moments": "none"}, "notes_on_the_results": {"notes": ["The direction of the lowest principal value lies 33° from the normal to a and c.", "The conductivity would be 23% higher without four-phonon scattering, and unchanged in the relaxation-time approximation.", "Our own correction for the longest sound waves, which phono3py's mesh samples poorly, gives 10% of the conductivity.", "The grains' walls are taken to scatter every phonon. The conductivity in grains includes 0.49 W/(m K) of tunnelling, which was calculated again with the walls' scattering added to the modes' widths. The values by axis within one grain include tunnelling.", "Tunnelling isn't calculated again for the mean values without four-phonon scattering and with one isotope of each element, but is held at 0.49 W/(m K).", "By the fitted force constants, the lowest optical mode at Γ is 58 cm⁻¹, moving the atoms mostly along b, with 90% of its kinetic energy on K; and the lowest mode of the waves that double the cell, at q = (0, 0, 1/2), is 31 cm⁻¹, with 40% of its kinetic energy on Sm, 37% on O and 22% on P. Under 40 cm⁻¹ the fit can be off by tens of cm⁻¹, and can hide a weak instability. A mode can be low because its atoms are heavy, so these shares needn't show which atom is held most loosely.", "At 600 K its phonons are strongly damped. Heat then also shifts their frequencies, which is left out, and can change the value by a third or more.", "A separate calculation of its harmonic spectrum, by frozen waves, found no imaginary mode at its own wavevectors."]}, "run_times": {"this_property": ["Drawing of randomly displaced supercells: 8 s on 4 vCPUs (Intel Xeon).", "Our DFT code, r²SCAN single point, 146 runs: from 8 s (96 atoms, 4 k-points) to 48 s (160 atoms, 4 k-points) on 16 vCPUs, summing to 41 min.", "Our DFT code, r²SCAN DFPT permittivity and Born charges with their ground state (32 atoms, 24 k-points): 2.0 min on 16 vCPUs (AMD EPYC).", "phono3py and FourPhonon, phonon Boltzmann transport with three-phonon scattering and randomly sampled four-phonon processes, after a fit of force constants to given forces (32 atoms, 175 three-phonon q-points): 28 min on 32 vCPUs (Intel Xeon).", "Together these used 26 vCPU-hours."]}}